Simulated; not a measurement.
{"material": "amorphous SiO₂/largely crystalline HfO₂ with an oxide layer of 75% Ge and 25% Gd", "family": "dipole layers between amorphous silica and largely crystalline hafnia", "design": {"dopant": "Gd", "codopant": "Ge", "share": 75}, "added_cations_1e14_per_cm2": {"Gd": 1.81, "Ge": 5.44}, "method": "Learned potentials made this structure. NEP89 quenched the two films, and PET-MAD relaxed them, and then, with every mass set to 25 u, melted the middle of the stack at 5000 K, held it at 3200 K for 4.5 ps, cooled it to 1400 K in 9 ps and then to 100 K, and relaxed it. r²SCAN in VASP at 420 eV (PAW, Γ point, dipole correction) then relaxed it for up to 12 steps, towards 0.12 eV/Å. Atoms tagged 0 stayed where the potentials put them, and those tagged 2 moved as one body. A threshold shift is the vacuum step of a blank, which is the same stack with a layer of HfO₂, less this stack's. The learned potential is poor for open 4f shells, so it melted Y in place of Gd, and only the DFT relaxation tells the two apart. There Gd is trivalent, with its 4f electrons held in the core, so their levels are left out of the gap. Our DFT code has no PAW file of Eu, Gd or Yb with 4f in the core, so VASP calculated these cells. The undoped ones are our DFT code's.", "check_against_measurements": "This method missed its check: for six elements, differences between mean shifts were 0.32 V off, where 0.25 was allowed and predicting no change gives 0.44. That supports a large change's direction, and not its size. The other quantities are unchecked. Measured with Gd alone, in other stacks: about −0.35 V from a cap of unknown dose, though +0.11 V without the gate's silicon overlayer (Caraveo-Frescas et al., Applied Physics Letters, 2012). No measured shift was compared for Ge.", "limits": "There is no silicon channel, gate metal or fixed charge, and the layer was put at the interface by hand. The potentials have no explicit long-range electrostatics. PET-MAD's energies favour large dipoles more than r²SCAN's do, so it probably exaggerates differences between layers. The slab's free faces can set its gap. The melt's height is fixed by an assumed volume for each oxide, which the added thickness mostly repeats.", "note": "This is one small glass. Its step scatters from glass to glass by 0.6 to 1.2 V, depending on the layer, so only the mean of many is a prediction. A state's shares are of its weight inside VASP's PAW spheres, and another division would give other shares.", "zero_of_the_shifts": "The blank only adds HfO₂ to HfO₂, which should shift nothing, yet its vacuum step lies 0.26 ± 0.05 V from that of the stack with no layer, for an unknown cause. So the zero of these shifts is unsure by about that much, and those from the blank were mostly more negative than the measured ones. This layer's mean shift is negative from the blank and positive from the stack with no layer, so the calculation doesn't show which way it moves a threshold.", "threshold_shift_of_all_cells_V": {"mean": -0.176, "standard_error": 0.08, "cells": 125, "mean_from_the_stack_with_no_layer": 0.092}, "r2SCAN": {"vacuum_step_hafnia_less_silica_eV": -2.37, "slab_gap_eV": 3.377, "highest_filled_state_shares": {"O": 0.94, "Si": 0.0, "Hf": 0.0, "Ge": 0.0, "Gd": 0.05}, "lowest_empty_state_shares": {"O": 0.16, "Si": 0.0, "Hf": 0.83, "Ge": 0.02, "Gd": 0.0}, "threshold_shift_V": 0.464, "largest_force_left_eV_per_angstrom": 0.11, "dopants": {"Gd": {"effective_coordination_number": 5.2, "oxygen_bond_angstrom": 2.299, "share_of_its_oxygens_on_Si": 0.44, "share_of_its_oxygens_on_Hf": 0.33}, "Ge": {"effective_coordination_number": 4.34, "oxygen_bond_angstrom": 1.787, "share_of_its_oxygens_on_Si": 0.38, "share_of_its_oxygens_on_Hf": 0.54}}, "Si_O_Si_bridges": 41, "oxygens_on_one_Si": 14, "O_O_bonds": 0}, "structure_from_the_learned_potentials": {"cell_angstrom": [10.5, 10.5, 29.0], "elements": "O O O O O Si O Si O O O O Si O Si O Si O Si O O O O Si O Si Si Si O Si O O O Si O Si Si O Si Si O O Si O O Si O Si O O O O O O O Si Si O O O O Si O O O O O O Si O O Si O Hf O O O O Hf Hf O O Hf O O Hf O O Hf O Hf O O O O O Hf O Hf O O O O O O O Hf O O O Hf Hf Hf O O Hf O Hf Hf O O O Hf Hf Hf O O O O O O Hf Hf Hf O O Hf O O O O O O Hf O O O O Ge O Gd O O O Ge O Ge O O O O Ge Ge O O Ge Gd", "tags": "00010111010101100110000000010110111000000010110111001100010111111011110112222121121122112121222212112222122121122112121222111122211211121111121211111111111111111111111", "positions_angstrom": [[1.98, 3.914, 7.834], [7.871, 2.614, 7.952], [5.545, 5.747, 6.456], [4.895, 7.877, 10.135], [4.013, 0.08, 5.875], [1.171, 1.279, 12.156], [2.284, 5.09, 12.114], [1.352, 6.021, 11.16], [9.98, 6.447, 5.074], [8.517, 4.003, 10.144], [4.756, 4.007, 8.223], [5.815, 1.909, 9.95], [0.583, 4.335, 8.563], [6.765, 9.768, 9.856], [3.523, 8.232, 10.956], [0.914, 9.46, 8.813], [7.845, 2.907, 6.336], [7.514, 3.731, 12.562], [2.025, 0.004, 9.465], [8.814, 4.104, 5.815], [8.344, 1.584, 5.501], [6.611, 7.559, 8.133], [1.002, 4.284, 5.42], [5.262, 9.753, 6.492], [1.362, 9.98, 6.299], [8.335, 0.04, 6.023], [10.143, 5.045, 5.914], [6.784, 4.252, 16.583], [5.351, 8.254, 5.868], [7.453, 4.581, 11.221], [8.828, 2.792, 20.188], [2.798, 0.661, 8.127], [7.419, 5.499, 19.171], [6.914, 0.778, 10.448], [10.216, 1.733, 12.824], [9.176, 7.733, 5.712], [5.084, 4.227, 6.654], [10.095, 8.07, 7.009], [2.203, 3.553, 6.246], [0.196, 9.522, 7.364], [6.27, 3.27, 6.086], [4.989, 9.603, 8.079], [3.141, 3.705, 11.988], [9.394, 0.018, 7.278], [8.403, 1.35, 10.102], [5.095, 3.417, 9.729], [2.123, 1.965, 5.941], [4.802, 7.827, 13.834], [6.955, 0.51, 12.095], [6.022, 4.528, 10.45], [6.756, 10.362, 6.363], [8.835, 9.25, 5.094], [3.883, 8.116, 12.533], [2.181, 2.528, 12.489], [10.26, 2.956, 8.736], [2.582, 0.539, 6.528], [6.294, 7.138, 6.585], [3.087, 9.684, 10.383], [7.734, 7.048, 5.904], [5.188, 6.259, 14.028], [7.902, 6.127, 11.422], [8.996, 6.882, 12.341], [8.961, 1.879, 15.852], [2.303, 7.22, 10.638], [1.284, 1.021, 10.512], [10.331, 5.324, 7.516], [3.659, 3.39, 10.482], [0.86, 5.112, 9.927], [8.777, 2.692, 9.272], [3.419, 4.405, 15.404], [3.7, 4.014, 5.837], [5.839, 8.664, 9.085], [5.297, 10.231, 20.184], [1.868, 7.383, 22.398], [5.366, 0.7, 23.926], [0.118, 1.014, 22.1], [5.365, 3.507, 23.864], [1.636, 3.848, 17.975], [8.869, 2.133, 22.394], [1.727, 3.712, 16.017], [9.764, 9.931, 16.983], [1.866, 0.7, 23.921], [3.494, 3.85, 19.748], [0.247, 4.719, 15.182], [5.369, 8.76, 23.872], [5.369, 7.384, 22.403], [8.275, 4.86, 16.348], [8.871, 7.749, 20.272], [3.619, 10.049, 23.498], [4.055, 7.986, 18.045], [0.12, 10.051, 23.496], [0.022, 1.768, 18.433], [3.617, 1.015, 22.106], [8.868, 5.948, 23.924], [5.363, 5.947, 23.926], [7.122, 8.792, 21.921], [2.095, 1.211, 18.127], [0.118, 6.267, 22.104], [8.811, 1.044, 17.592], [5.3, 7.708, 20.296], [1.866, 5.947, 23.919], [3.617, 6.267, 22.104], [1.864, 3.507, 23.859], [7.117, 6.268, 22.111], [0.146, 7.913, 18.425], [3.611, 3.537, 21.909], [0.115, 4.796, 23.488], [1.989, 7.636, 20.227], [0.117, 8.787, 21.918], [7.051, 7.933, 18.314], [0.253, 3.449, 19.703], [3.614, 4.797, 23.49], [5.366, 2.133, 22.397], [9.444, 7.079, 16.516], [4.02, 8.349, 15.172], [7.119, 10.05, 23.502], [5.47, 2.297, 20.206], [1.866, 2.132, 22.39], [7.079, 9.26, 19.8], [1.871, 8.758, 23.867], [8.866, 3.509, 23.862], [0.113, 3.538, 21.905], [1.588, 6.195, 18.829], [5.413, 6.366, 18.711], [0.012, 9.251, 19.933], [6.786, 0.494, 18.298], [7.116, 3.541, 21.911], [7.118, 1.018, 22.112], [8.869, 8.759, 23.876], [10.172, 5.3, 18.902], [5.799, 5.46, 16.969], [7.116, 4.798, 23.495], [7.024, 3.664, 19.794], [3.613, 9.061, 19.786], [8.86, 10.288, 19.653], [8.872, 0.701, 23.923], [8.758, 6.745, 18.478], [1.964, 2.278, 20.154], [1.775, 4.832, 20.326], [5.282, 4.801, 20.058], [1.886, 9.561, 16.88], [3.626, 8.791, 21.916], [1.749, 10.169, 19.603], [8.869, 7.386, 22.404], [0.034, 6.595, 11.912], [1.808, 6.985, 16.782], [3.499, 5.571, 18.589], [8.734, 6.348, 13.86], [5.176, 1.084, 18.866], [6.192, 3.677, 15.15], [8.257, 2.114, 13.702], [0.41, 8.552, 14.88], [3.839, 0.027, 18.265], [6.966, 3.137, 17.782], [7.537, 9.532, 13.026], [8.424, 10.418, 14.192], [9.386, 5.764, 15.33], [1.67, 1.738, 16.146], [3.902, 2.397, 18.266], [6.172, 8.681, 13.685], [8.636, 8.462, 12.195], [0.298, 8.406, 16.591], [4.83, 4.592, 14.412], [4.47, 3.782, 12.921], [1.566, 0.024, 13.05], [3.067, 8.254, 16.595], [0.229, 0.176, 14.711]]}, "structure_after_r2SCAN": {"cell_angstrom": [10.5, 10.5, 29.0], "elements": "O O O O O Si O Si O O O O Si O Si O Si O Si O O O O Si O Si Si Si O Si O O O Si O Si Si O Si Si O O Si O O Si O Si O O O O O O O Si Si O O O O Si O O O O O O Si O O Si O Hf O O O O Hf Hf O O Hf O O Hf O O Hf O Hf O O O O O Hf O Hf O O O O O O O Hf O O O Hf Hf Hf O O Hf O Hf Hf O O O Hf Hf Hf O O O O O O Hf Hf Hf O O Hf O O O O O O Hf O O O O Ge O Gd O O O Ge O Ge O O O O Ge Ge O O Ge Gd", "tags": "00010111010101100110000000010110111000000010110111001100010111111011110112222121121122112121222212112222122121122112121222111122211211121111121211111111111111111111111", "positions_angstrom": [[1.98, 3.914, 7.834], [7.871, 2.614, 7.952], [5.545, 5.747, 6.456], [4.927, 7.91, 10.125], [4.013, 0.08, 5.875], [1.124, 1.375, 12.056], [2.362, 5.238, 12.049], [1.38, 6.098, 11.071], [9.98, 6.447, 5.074], [8.479, 4.052, 10.094], [4.756, 4.007, 8.223], [5.813, 1.957, 9.935], [0.583, 4.335, 8.563], [6.785, 9.811, 9.819], [3.516, 8.251, 10.864], [0.914, 9.46, 8.813], [7.845, 2.907, 6.336], [7.527, 3.943, 12.543], [2.015, 0.019, 9.443], [8.814, 4.104, 5.815], [8.344, 1.584, 5.501], [6.611, 7.559, 8.133], [1.002, 4.284, 5.42], [5.262, 9.753, 6.492], [1.362, 9.98, 6.299], [8.335, 0.04, 6.023], [10.143, 5.045, 5.914], [6.845, 4.295, 16.35], [5.351, 8.254, 5.868], [7.446, 4.709, 11.151], [8.844, 2.92, 19.931], [2.798, 0.661, 8.127], [7.448, 5.616, 18.927], [6.908, 0.822, 10.41], [10.126, 1.715, 12.691], [9.176, 7.733, 5.712], [5.084, 4.227, 6.654], [10.095, 8.07, 7.009], [2.203, 3.553, 6.246], [0.196, 9.522, 7.364], [6.27, 3.27, 6.086], [4.989, 9.603, 8.079], [3.08, 3.78, 11.907], [9.394, 0.018, 7.278], [8.404, 1.395, 10.111], [5.082, 3.452, 9.724], [2.123, 1.965, 5.941], [4.833, 7.806, 13.651], [6.924, 0.575, 12.055], [5.981, 4.588, 10.453], [6.756, 10.362, 6.363], [8.835, 9.25, 5.094], [3.804, 8.089, 12.446], [1.974, 2.736, 12.391], [10.26, 2.956, 8.736], [2.582, 0.539, 6.528], [6.294, 7.138, 6.585], [3.085, 9.724, 10.366], [7.734, 7.048, 5.904], [5.229, 6.236, 13.818], [7.929, 6.258, 11.245], [9.02, 7.04, 12.147], [9.047, 1.932, 15.693], [2.319, 7.251, 10.446], [1.271, 1.071, 10.442], [10.331, 5.324, 7.516], [3.626, 3.403, 10.435], [0.862, 5.082, 9.94], [8.772, 2.724, 9.262], [3.442, 4.522, 15.3], [3.7, 4.014, 5.837], [5.869, 8.684, 9.071], [5.285, 10.361, 19.923], [1.882, 7.552, 22.108], [5.38, 0.869, 23.636], [0.132, 1.182, 21.81], [5.379, 3.676, 23.574], [1.601, 4.015, 17.707], [8.883, 2.302, 22.104], [1.723, 3.818, 15.768], [9.79, 10.004, 16.955], [1.88, 0.869, 23.631], [3.517, 3.998, 19.484], [0.301, 4.86, 14.901], [5.384, 8.929, 23.582], [5.383, 7.553, 22.113], [8.322, 4.828, 15.977], [8.88, 7.916, 20.013], [3.633, 10.218, 23.208], [4.062, 8.109, 17.815], [0.134, 10.22, 23.206], [0.051, 1.89, 18.229], [3.632, 1.184, 21.816], [8.883, 6.117, 23.634], [5.378, 6.116, 23.636], [7.136, 8.961, 21.631], [2.106, 1.345, 17.904], [0.132, 6.436, 21.814], [8.821, 1.166, 17.437], [5.332, 7.846, 20.023], [1.881, 6.116, 23.629], [3.632, 6.436, 21.814], [1.878, 3.676, 23.569], [7.132, 6.437, 21.821], [0.173, 7.987, 18.224], [3.626, 3.706, 21.619], [0.13, 4.965, 23.198], [2.027, 7.766, 19.966], [0.132, 8.956, 21.628], [7.069, 8.047, 18.063], [0.263, 3.594, 19.439], [3.628, 4.966, 23.2], [5.381, 2.302, 22.107], [9.452, 7.107, 16.335], [4.128, 8.346, 15.02], [7.133, 10.219, 23.212], [5.497, 2.432, 19.944], [1.881, 2.301, 22.1], [7.056, 9.391, 19.532], [1.885, 8.927, 23.577], [8.881, 3.678, 23.572], [0.127, 3.707, 21.615], [1.6, 6.308, 18.588], [5.43, 6.489, 18.446], [-0.01, 9.41, 19.632], [6.79, 0.596, 18.049], [7.13, 3.71, 21.621], [7.132, 1.187, 21.822], [8.884, 8.928, 23.586], [10.172, 5.428, 18.698], [5.886, 5.523, 16.757], [7.13, 4.967, 23.205], [7.044, 3.794, 19.535], [3.603, 9.195, 19.515], [8.828, 10.451, 19.486], [8.887, 0.87, 23.633], [8.768, 6.875, 18.268], [1.988, 2.435, 19.886], [1.8, 4.96, 20.065], [5.31, 4.928, 19.775], [1.886, 9.648, 16.619], [3.641, 8.96, 21.626], [1.75, 10.297, 19.345], [8.883, 7.555, 22.114], [0.067, 6.726, 11.785], [1.808, 7.083, 16.557], [3.516, 5.7, 18.34], [8.722, 6.569, 13.68], [5.178, 1.212, 18.606], [6.159, 3.63, 15.007], [8.172, 2.181, 13.585], [0.325, 8.625, 14.687], [3.833, 0.157, 18.002], [7.078, 3.206, 17.562], [7.553, 9.588, 12.938], [8.364, 10.439, 14.177], [9.408, 5.858, 15.068], [1.69, 1.855, 15.963], [3.908, 2.533, 18.024], [6.186, 8.65, 13.441], [8.674, 8.624, 12.002], [0.294, 8.472, 16.396], [4.839, 4.598, 14.27], [4.398, 3.705, 12.858], [1.646, 0.195, 12.989], [3.072, 8.344, 16.356], [0.228, 0.294, 14.602]]}, "run_times": ["melt and quench of 2 cells with the learned potential PET-MAD, 64 runs (167 atoms): 2,115 to 6,260 s each on 4 vCPUs (AMD EPYC, Intel Xeon).", "r²SCAN relaxation in VASP, 127 runs (167 atoms): 898 to 16,058 s each on 16 vCPUs (AMD EPYC, Intel Xeon).", "HSE06 single point in VASP, 4 runs (167 atoms): 1,691 to 2,529 s each on 16 vCPUs (AMD EPYC).", "r²SCAN relaxation in VASP, with no result as it passed its time limit: 24,004 s on 16 vCPUs (AMD EPYC)."]}